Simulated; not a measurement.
{"formula": "Nb5Te4", "space_group": "I4/m", "property": "thermal expansion", "method": {"name": "harmonic phonons by finite displacements in r²SCAN", "program": "Our DFT code for the forces and phonopy 4.13 for the interpolation, with our own scripts for the force constants and sums", "known_error": "In our tests of r²SCAN, 11 of 136 crystals with a measured structure had an imaginary mode, and in 7 crystals whose lowest mode was at 20i to 73i cm⁻¹, VASP's lay within 9 cm⁻¹ of it."}, "notes": ["The electrons are smeared by 0.15 eV, which weakens any anomaly that comes from the Fermi surface.", "In a metal an imaginary mode can depend on the functional: in our test on a compound without moments, one of about 70i cm⁻¹ in r²SCAN was a real 75 in PBEsol.", "The k-points can move a metal's low modes far: in our tests a denser mesh raised one by half in one metal, and made a large imaginary one real in another.", "Wavevectors q are in the reciprocal axes of the conventional cell.", "The values leave out spin–orbit coupling.", "The remaining notes are on the crystal's structure and ground state.", "A real form can lie above another if it is made at high pressure or temperature. DFT can also misrank two forms, as r²SCAN puts rutile above anatase, and hcp Co above bcc."], "caution": "Some of these results are doubtful; see the notes after them.", "values": {"mean_linear_expansion_at_300_K_1e-6_per_K": null}, "structure": {"cell": {"a": 10.377, "c": 3.709}, "sites": [["Nb", "2a", 0, 0, 0], ["Nb", "8h", 0.3131, 0.382, 0], ["Te", "8h", 0.0624, 0.2844, 0]], "relaxed_in": "r²SCAN", "starting_structure": "a measured one from the Crystallography Open Database"}, "ground_state": {"method": "r²SCAN", "program": "our DFT code", "energy_above_hull_meV_per_atom": 17, "magnetic_order": "none"}, "notes_on_the_results": {"notes": ["No expansion was calculated, since the quasi-harmonic approximation needs every phonon to be real.", "The imaginary modes weren't calculated again with more k-points, although too few can make one where the bands are steep.", "There are imaginary modes at 1 of the 4 wavevectors that were calculated. The lowest calculated mode is 55i cm⁻¹ at q = (1/2, 0, 1/2). It has 62% of its kinetic energy on Nb and 38% on Te. Nb moves furthest. So the crystal, as calculated, would distort at 0 K, unless zero-point motion prevents it. Heat can make such a structure stable, which harmonic phonons can't show.", "The remaining notes are on the crystal's structure and ground state.", "The crystal lies 17 meV per atom above another structure of this formula, one from the Materials Project in space group I4/m too, with much the same sites but 8% larger in volume."]}, "run_times": {"this_property": ["Our DFT code, r²SCAN single point (9 atoms, 384 k-points): 22 s on 4 vCPUs (AMD EPYC).", "Our DFT code, r²SCAN single point, 40 runs: from 19 s (9 atoms, 384 k-points) to 1.9 min (18 atoms, 192 k-points) on 16 vCPUs, summing to 32 min.", "phonopy, phonon spectrum and thermal properties from given force constants (9 atoms): 2 s on 4 vCPUs (Intel Xeon).", "phonopy, phonon density of states from given force constants (9 atoms): 1 s on 4 vCPUs (Intel Xeon).", "Together these used 8.4 vCPU-hours."]}}